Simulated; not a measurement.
{"formula": "K4Sc3RuO8", "space_group": "R-3m", "property": "refractive index and optical absorption", "method": {"name": "r²SCAN by independent particles, moved to HSE06's gap, without excitons, local fields, phonons or spin–orbit coupling", "program": "dft", "known_error": "We have no test on magnets, and in our tests on 54 other crystals with direct gaps over 1.2 eV, it missed the refractive index measured below the gap by 3% on average."}, "notes": ["The onsets share the error of HSE06's gap. In our one test on a magnet of a 4d or 5d metal HSE06's gap was about 2 eV wider than the measured one, and in 44 magnetic insulators of 3d metals it missed by 0.7 eV on average.", "The remaining notes are on the crystal's structure and ground state.", "r²SCAN can choose the wrong magnetic order, or give one to a crystal that really has none."], "caution": "Some of these results are doubtful; see the notes after them.", "values": {"refractive_index_at_long_wavelengths": 1.94, "electronic_permittivity": 3.77, "refractive_index_at_589_nm": 1.99, "refractive_index_at_589_nm_by_polarisation": {"across c": 2.04, "along c": 1.89}, "birefringence_at_long_wavelengths": 0.135, "birefringence_at_589_nm": 0.167, "abbe_number": null, "onset_of_direct_absorption_at_1_per_μm_eV": 2.36, "onset_above_band_gap_eV": 0.17, "onset_of_direct_absorption_at_10_per_μm_eV": 3.48, "direct_absorption_at_589_nm_per_μm": 0, "efficiency_of_an_ideal_solar_cell_0.5_μm_thick_by_direct_absorption_percent": 4.7}, "structure": {"cell": {"a": 6.376, "c": 18.219}, "sites": [["K", "3a", 0, 0, 0], ["K", "9e", 0.5, 0, 0], ["Sc", "9d", 0.5, 0, 0.5], ["Ru", "3b", 0, 0, 0.5], ["O", "6c", 0, 0, 0.2261], ["O", "18h", 0.1667, 0.8333, 0.1067]], "relaxed_in": "r²SCAN", "starting_structure": "a calculated one from the Alexandria database"}, "ground_state": {"method": "r²SCAN", "program": "dft", "energy_above_hull_meV_per_atom": 45, "magnetic_order": "antiferromagnetic"}, "notes_on_the_results": {"notes": ["Every transition is moved up by 1.59 eV, which makes the least direct gap 2.27 eV, as in HSE06. The band gap in HSE06 is 2.19 eV, and without phonons nothing is absorbed between the two. The calculated cell, of 32 atoms, is nearly 8 copies of a smaller one, whose bands it folds together, so the least direct gap here may be an indirect gap of that smaller cell.", "The transition across r²SCAN's least direct gap is forbidden or nearly so: its Kane energy 2|p|²/m is under 0.01 eV. No transition at that point up to 3.0 eV higher has a mean Kane energy of 1 eV.", "Some polarisation reaches 1 per μm at 2.32 eV, but from 2.86 to 3.43 eV none does, and only at 4.46 eV do they all. By axis, it is first reached at 2.34 eV across c and 3.47 eV along c. In between, the strongest absorption falls back to 0.00 per μm, at 3.11 eV.", "Up to 9 eV, the mean ε₂, smoothed by 0.1 eV, has peaks of 0.51 at 3.5 eV, 1.2 at 5.4 eV and 5.1 at 7.4 eV.", "The mean index rises by 0.0244 from 656 to 486 nm, for an Abbe number of 40.7, which doesn't count, since the crystal absorbs at or near those wavelengths.", "Sunlight (AM1.5G) offers 10.8 mA/cm² above the band gap of 2.19 eV, of which a film 500 nm thick on a mirror, with no reflection at its front, absorbs 2.8 by direct transitions. With only the radiative loss of a perfect absorber with that gap, a film's efficiency would be 4.7%. That is as uncertain as the absorption near the edge.", "The shift exceeds the gap that it corrects, so the strength of the absorption near the edge is uncertain. Where that absorption is strong, the index is uncertain too, even at long wavelengths. In a magnet one shift for all transitions is crude, and those within an ion's own shell, which colour many such crystals, are missing. Its magnetic order, with its orbitals, has less symmetry than the given structure, and so adds to any difference between polarisations. Domains, or warmth, would average that part out.", "The order of its spins splits polarisations that the given structure makes alike, so the spread of the onsets is unsure, and the birefringence may owe something to that order.", "A weaker band lies below the main absorption, and the onset at 1 per μm may be either's.", "The remaining notes are on the crystal's structure and ground state.", "A distortion to a lower symmetry strains the crystal by up to 0.4% and shifts atoms by up to 0.05 Å, which is averaged out in the structure that is given.", "Without a U, the gap in r²SCAN of a compound with moments on an open d shell can be several times too narrow.", "The ground state leaves out spin–orbit coupling, which is strong on Ru, and can change or remove the moments, and with them the order and any gap."]}, "run_times": {"this_property": ["HSE06 single point with band energies (32 atoms, 18 k-points, bands at 6 k-points, spin-polarised): 1.9 min on 16 vCPUs (Intel Xeon).", "r²SCAN single point with independent-particle optics (32 atoms, 96 k-points, 24-point k-mesh for the optics, 266 bands, k·p interpolation between the k-points, spin-polarised): 1.8 min on 16 vCPUs (Intel Xeon).", "r²SCAN single point with independent-particle optics (32 atoms, 96 k-points, 1 k-point for the optics, 81 empty bands, spin-polarised): 92 s on 16 vCPUs (Intel Xeon).", "Together these used 85 vCPU-minutes."]}}